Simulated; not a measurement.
{"formula": "SrNiP", "space_group": "P2_13", "property": "plasma frequency and Fermi velocity", "method": {"name": "r²SCAN", "program": "The DFT code and BoltzTraP2 26.3.1", "known_error": "In our tests on 28 metals, its plasma frequencies missed the measured ones by 13% in the median and were mostly too high, most of all in the magnets Fe and FeSn, at 1.7 and 2.6 times the measured."}, "notes": ["BoltzTraP2 interpolated the bands from 352 irreducible k-points. The sums over the Fermi surface are at 300 K, without spin–orbit coupling. The plasma frequency is Drude's, unscreened. All electrons are taken to have one mean free path λ, which isn't calculated. Correlations that make electrons heavier are left out."], "caution": "The crystal's structure or ground state is in some doubt; see the notes after the results.", "values": {"plasma_frequency_eV": 1.36, "rms_fermi_velocity_1e5_m_per_s": 2.22, "resistivity_times_mean_free_path_1e-16_ohm_m2": 61.9}, "structure": {"cell": {"a": 6.161}, "sites": [["Sr", "4a", 0.1167, 0.1167, 0.1167], ["Ni", "4a", 0.4021, 0.4021, 0.4021], ["P", "4a", 0.8347, 0.8347, 0.8347]], "relaxed_in": "r²SCAN", "starting_structure": "a calculated one from the Alexandria database"}, "ground_state": {"method": "r²SCAN", "program": "dft", "energy_above_hull_meV_per_atom": 53, "magnetic_order": "none"}, "notes_on_the_results": {"notes": ["On their own k-mesh, these sums have 0.28 states per eV and atom at the Fermi level.", "The remaining notes are on the crystal's structure and ground state.", "The crystal lies 53 meV per atom above another structure of this formula, one built by analogy with a form of BaPdP, in space group Cmce."]}, "run_times": {"this_property": ["r²SCAN single point with band energies (12 atoms, 250 k-points, bands at 35 k-points): 18 s on 4 vCPUs (AMD EPYC).", "r²SCAN single point with band energies, 6 runs (12 atoms, 250 k-points): from 6 s (bands at 60 k-points) to 35 s (bands at 352 k-points) on 16 vCPUs, summing to 2.4 min.", "BoltzTraP2, band interpolation and Boltzmann transport, 4 runs (12 atoms, 8 bands): from 2 s (35 irreducible k-points) to 4 s (152 irreducible k-points) on 4 vCPUs (AMD EPYC), summing to 11 s.", "Together these used 40 vCPU-minutes."]}}